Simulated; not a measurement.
{"formula": "Mg4TiZn5", "space_group": "P4/mmm", "property": "orbital make-up of the electronic states", "method": {"name": "r²SCAN, with Löwdin's projections of the states", "program": "our DFT code", "known_error": "In our tests on 61 crystals, our DFT code and VASP agreed within 0.05 eV on a centre and 1 point on a share nine times in ten, but another choice of orbitals often changes a share by 10 to 60% of itself, and typically moves a centre by 0.1 eV, or by 0.3 for an early metal's d and 0.7 for a metal's p."}, "notes": ["Our DFT code projects the states on free atoms' orbitals, made orthogonal by Löwdin's method, and our own script averages over energy, so counts and shares are approximate.", "A shell's centre is the mean energy of the middle 80% of its filled states, over all its element's atoms, and its marks are the means around their 10% and 90% points. Its count includes its share of the bonds, so a formally empty shell has one too.", "In our tests against measurement (in arXiv:1505.05245 and arXiv:2007.11150), r²SCAN put the d states of Zn and Cd 1.6 to 3.2 eV too high.", "Energies are from the Fermi level, and states are counted down to −17 eV. A shell may have gaps between its marks, so its centre is a mean and needn't be a level. Weight in a distant band can pull a mark far out, and the centre too.", "Densities of states are of both spins, and are converged to about 5%, except beside narrow peaks and in dips. Those at the Fermi level are averaged over about 0.1 eV, so beside a steep edge they take in its tail."], "caution": "Some of these results are doubtful; see the notes after them.", "structure": {"cell": {"a": 3.065, "c": 17.919}, "sites": [["Mg", "2g", 0, 0, 0.1934], ["Mg", "2g", 0, 0, 0.3968], ["Ti", "1a", 0, 0, 0], ["Zn", "1d", 0.5, 0.5, 0.5], ["Zn", "2h", 0.5, 0.5, 0.0924], ["Zn", "2h", 0.5, 0.5, 0.2946]], "relaxed_in": "r²SCAN", "starting_structure": "a calculated one from the Alexandria database"}, "values": {"filled_shells": {"Ti 3d": {"electrons_per_atom": 3.3, "centre_eV": -1.32, "lower_mark_eV": -4.3, "upper_mark_eV": -0.2}, "Zn 3d": {"electrons_per_atom": 10.0, "centre_eV": -7.61, "lower_mark_eV": -7.8, "upper_mark_eV": -7.3}}, "states_at_the_fermi_level_per_eV_per_atom": 0.38, "mean_states_per_eV_per_atom_in_ranges_from_the_fermi_level": {"−1.5 to 0 eV": 0.4, "−0.3 to 0 eV": 0.44, "0 to 0.3 eV": 0.32, "0 to 1.5 eV": 0.4}, "shares_at_the_fermi_level_percent": {"Ti 3d": 37, "Zn 3d": 1, "the rest": 62}, "states_at_the_fermi_level_per_eV_per_atom_of_its_element": {"Ti 3d": 1.41, "Zn 3d": 0.008}}, "ground_state": {"method": "r²SCAN", "program": "our DFT code", "energy_above_hull_meV_per_atom": 63, "magnetic_order": "none"}, "notes_on_the_results": {"notes": ["Within 1.5 eV of the Fermi level the density of states, per eV and atom and averaged over about 0.1 eV, is highest (0.64) at the upper end of that range. Within 1.5 eV of the Fermi level it is lowest (0.30) at +0.25 eV.", "The rest of the states lies in shells that aren't named, such as most elements' outer s, or in no orbital, as between the atoms. At the Fermi level it is so large that the named shells are a poor description. Most metals' empty p shells aren't projected on, so their neighbours' counts and shares take in part of that weight."]}, "run_times": {"this_property": ["Our DFT code, r²SCAN single point with density of states (10 atoms, 432 k-points, 1,764-point k-mesh for the density of states): 17 s on 16 vCPUs (AMD EPYC)."]}}